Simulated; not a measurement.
{"formula": "SrGaMoO5", "space_group": "C2/c", "property": "band gap", "method": {"name": "HSE06, without phonons or spin–orbit coupling", "program": "dft", "known_error": "In our one test on a magnet of a 4d or 5d metal HSE06's gap was about 2 eV wider than the measured one, and in 44 magnetic insulators of 3d metals it missed by 0.7 eV on average."}, "notes": ["Whether the gap is direct is judged in the zone of the magnetic cell, which is twice as large as the crystal's primitive cell and folds its bands.", "An atomic sphere holds only a third to three quarters of a 4d or 5d ion's spin.", "The remaining notes are on the crystal's structure and ground state.", "The gap in r²SCAN+U may be too narrow, but a U on Mo or W can also open a gap in a crystal that is really a metal.", "r²SCAN+U can choose the wrong magnetic order, or give one to a crystal that really has none.", "A U can give moments to a compound with one d electron that really has none, as it does the metal SrVO₃, and VO₂, whose ions really pair."], "caution": "Some of these results are doubtful; see the notes after them.", "structure": {"cell": {"a": 6.893, "b": 9.213, "c": 7.486, "beta": 114.72}, "sites": [["Sr", "4e", 0, 0.326, 0.25], ["Ga", "4e", 0, 0.6903, 0.25], ["Mo", "4a", 0, 0, 0], ["O", "4e", 0, 0.0563, 0.25], ["O", "8f", 0.0946, 0.2046, 0.5946], ["O", "8f", 0.2049, 0.4405, 0.9069]], "relaxed_in": "r²SCAN+U (U = 2.7 eV on Mo)", "starting_structure": "a calculated one from the Alexandria database"}, "values": {"band_gap_eV": 1.46, "gap_type": "indirect", "least_direct_gap_eV": 1.62, "sizes_of_the_largest_moments_within_atomic_spheres_μB": {"Mo": 0.54}}, "ground_state": {"method": "r²SCAN+U", "program": "dft", "energy_above_hull_meV_per_atom": 66, "band_gap_eV": 1.11, "magnetic_order": "antiferromagnetic"}, "notes_on_the_results": {"notes": ["HSE06 can hold up moments and open a false gap in a compound of a 4d or 5d metal that is really a metal, as many ruthenates and molybdates are."]}, "run_times": {"this_property": ["HSE06 single point with band energies (32 atoms, 3×3×3 k-mesh, bands at 9 k-points, spin-polarised): 92 s on 16 vCPUs (AMD EPYC).", "HSE06 single point with band energies (32 atoms, 3×3×3 k-mesh, bands at 9 k-points, spin-polarised): 76 s on 32 vCPUs (AMD EPYC).", "PBEsol+U single point, 2 runs (32 atoms, 8 k-points, spin-polarised): 15 to 17 s each on 4 vCPUs (AMD EPYC).", "PBEsol+U search for the lowest filling of the orbitals (32 atoms, 8 k-points, spin-polarised, light settings): 2.4 min on 4 vCPUs (AMD EPYC).", "Together these used 77 vCPU-minutes."]}}